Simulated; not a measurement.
{"formula": "YPd4CuSn2", "space_group": "R-3m", "property": "Mössbauer parameters", "of": {"nucleus": "119Sn"}, "method": {"name": "r²SCAN", "program": "dft", "known_error": "In our tests its isomer shifts missed 27 measured ones by 0.12 mm/s on average, and its splittings were typically a quarter off, and too large for tin(II)."}, "notes": ["The parameters are for atoms at rest. Velocities are for the γ ray of 23.87 keV. The splitting has the sign of eQVzz, for the excited level's tabulated quadrupole moment Q of −132 mb (Stone, IAEA, INDC(NDS)-0833, 2021).", "The isomer shift is against CaSnO₃ or SnO₂, from the density at the nucleus by a straight line that is fitted to the measured shifts of 27 sites. How well it ranks similar crystals hasn't been tested.", "Spin–orbit coupling is left out, which can move the gradients at and beside Sn. In our tests it moved some heavy elements' by next to nothing, and Bi's in Bi₂Se₃ by over half."], "values": {"sites": {"Sn": {"isomer_shift_mm_per_s": 1.58, "quadrupole_splitting_mm_per_s": -0.68, "Vzz_1e21_V_per_m2": 8.16, "asymmetry": 0, "Vzz_axis": "along c (towards a neighbouring Pd)"}}}, "structure": {"cell": {"a": 4.564, "c": 23.416}, "sites": [["Y", "3a", 0, 0, 0], ["Pd", "6c", 0, 0, 0.1291], ["Pd", "6c", 0, 0, 0.392], ["Cu", "3b", 0, 0, 0.5], ["Sn", "6c", 0, 0, 0.246]], "relaxed_in": "r²SCAN", "starting_structure": "a calculated one from the Alexandria database"}, "ground_state": {"method": "r²SCAN", "program": "dft", "energy_above_hull_meV_per_atom": 59, "magnetic_order": "none"}, "notes_on_the_results": {"notes": ["By Löwdin's projections, Sn's valence shell holds 1.36 s and 2.96 p electrons, of which the p orbital along the axis of Vzz holds 0.95 electrons, and the two across it 1.00 each on average. These counts move charge from anions to cations, so they compare only between sites with like neighbours, and to about 0.03 electron. In our tests an imbalance of under 0.2 electron followed the gradient poorly. In a few test crystals an s electron was worth about +3.6 mm/s of shift, and a p electron −0.4."]}, "run_times": {"this_property": ["r²SCAN single point with electric field gradients (8 atoms, 2,916 k-points): 18 s on 16 vCPUs (AMD EPYC).", "r²SCAN single point with electric field gradients (8 atoms, 1,372 k-points): 28 s on 4 vCPUs (AMD EPYC).", "r²SCAN single point (8 atoms, 784 k-points): 28 s on 4 vCPUs (AMD EPYC).", "Together these used 8.5 vCPU-minutes."]}}